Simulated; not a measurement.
{"formula": "Ca2Mg3Cu4", "space_group": "C2/m", "property": "orbital make-up of the electronic states", "method": {"name": "r²SCAN, with Löwdin's projections of the states", "program": "our DFT code", "known_error": "In our tests on 61 crystals, our DFT code and VASP agreed within 0.05 eV on a centre and 1 point on a share nine times in ten, but another choice of orbitals often changes a share by 10 to 60% of itself, and typically moves a centre by 0.1 eV, or by 0.3 for an early metal's d and 0.7 for a metal's p."}, "notes": ["Our DFT code projects the states on free atoms' orbitals, made orthogonal by Löwdin's method, and our own script averages over energy, so counts and shares are approximate.", "A shell's centre is the mean energy of the middle 80% of its filled states, over all its element's atoms, and its marks are the means around their 10% and 90% points. Its count includes its share of the bonds, so a formally empty shell has one too.", "Energies are from the Fermi level, and states are counted down to −12 eV. A shell may have gaps between its marks, so its centre is a mean and needn't be a level. Weight in a distant band can pull a mark far out, and the centre too.", "Densities of states are of both spins, and are converged to about 5%, except beside narrow peaks and in dips. Those at the Fermi level are averaged over about 0.1 eV, so beside a steep edge they take in its tail.", "The empty d shell of Ca is projected on for the shares, and not for the counts.", "The d shell of Ca is wide enough to take in part of the neighbours' states, so its weight at the Fermi level can be too high."], "caution": "Some of these results are doubtful; see the notes after them.", "values": {"filled_shells": {"Cu 3d": {"electrons_per_atom": 9.9, "centre_eV": -3.12, "lower_mark_eV": -3.7, "upper_mark_eV": -2.5}}, "states_at_the_fermi_level_per_eV_per_atom": 0.37, "mean_states_per_eV_per_atom_in_ranges_from_the_fermi_level": {"−1.5 to 0 eV": 0.38, "−0.3 to 0 eV": 0.36, "0 to 0.3 eV": 0.4, "0 to 1.5 eV": 0.47}, "shares_at_the_fermi_level_percent": {"Ca 3d": 28, "Cu 3d": 7, "the rest": 65}, "states_at_the_fermi_level_per_eV_per_atom_of_its_element": {"Ca 3d": 0.47, "Cu 3d": 0.057}}, "structure": {"cell": {"a": 15.463, "b": 4.182, "c": 5.572, "beta": 98.58}, "sites": [["Ca", "4i", 0.3348, 0, 0.9162], ["Mg", "2a", 0, 0, 0], ["Mg", "4i", 0.1046, 0, 0.5487], ["Cu", "4i", 0.2687, 0, 0.4053], ["Cu", "4i", 0.4964, 0, 0.2864]], "relaxed_in": "r²SCAN", "starting_structure": "a calculated one from the Alexandria database"}, "ground_state": {"method": "r²SCAN", "program": "our DFT code", "energy_above_hull_meV_per_atom": 61, "magnetic_order": "none"}, "notes_on_the_results": {"notes": ["Within 1.5 eV of the Fermi level the density of states, per eV and atom and averaged over about 0.1 eV, is highest (0.56) at +1.40 eV. Within 1.5 eV of the Fermi level it is lowest (0.35) at −1.20 eV.", "The rest of the states lies in shells that aren't named, such as most elements' outer s, or in no orbital, as between the atoms. At the Fermi level it is so large that the named shells are a poor description. Most metals' empty p shells aren't projected on, so their neighbours' counts and shares take in part of that weight."]}, "run_times": {"this_property": ["Our DFT code, r²SCAN single point with density of states, 2 runs (9 atoms, 567 k-points, 3,072-point k-mesh for the density of states): 55 to 65 s each on 16 vCPUs (AMD EPYC).", "Of these, the runs added for the analysis of the shells (methods run: r²SCAN) used 15 vCPU-minutes.", "Of these, the runs added for the analysis of the Fermi level (methods run: r²SCAN) used 17 vCPU-minutes.", "A calculation may also rest on runs that weren't added for it."]}}